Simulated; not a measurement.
{"formula": "Ti5VZn4", "space_group": "P4/mmm", "property": "altermagnetism and spin splitting", "method": {"name": "r²SCAN", "program": "dft", "known_error": "Its classing of a given order agreed with a second analysis for all 137 antiferromagnets in our tests, so it is as sure as the calculated order and structure."}, "notes": ["In the calculated order, spins are opposed in all of the V–V pairs at 3.14 Å and in none at 4.43 Å. The real crystal's pattern can be another.", "The remaining notes are on the crystal's structure and ground state.", "r²SCAN can give a metal moments that are too large, or that the real one lacks, and can choose the wrong order."], "structure": {"cell": {"a": 3.136, "c": 15.666}, "sites": [["Ti", "1a", 0, 0, 0], ["Ti", "2g", 0, 0, 0.1984], ["Ti", "2g", 0, 0, 0.3988], ["V", "1d", 0.5, 0.5, 0.5], ["Zn", "2h", 0.5, 0.5, 0.0989], ["Zn", "2h", 0.5, 0.5, 0.2988]], "relaxed_in": "r²SCAN", "starting_structure": "a calculated one from the Alexandria database"}, "values": {"is_altermagnet": false, "largest_spin_moment_within_a_sphere_μB": 1.92}, "ground_state": {"method": "r²SCAN", "program": "dft", "energy_above_hull_meV_per_atom": 16, "magnetic_order": "antiferromagnetic"}, "notes_on_the_results": {"notes": ["It isn't an altermagnet, since a translation takes one spin's atoms to the other's, which makes the two spins' bands the same at every k-point. None of the orders that were searched is one.", "The remaining notes are on the crystal's structure and ground state.", "Against the structure on which the magnetic orders were first compared, the lowest one's relaxation shifts atoms by up to 0.07 Å."]}}